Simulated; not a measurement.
{"formula": "SrGe2F11", "space_group": "Ima2", "property": "Bader charges", "method": {"name": "r²SCAN, with Bader's analysis of the density", "program": "our DFT code", "known_error": "In our tests on over 100 crystals, our DFT code's and VASP's mean charges of an element differed by 0.01 e in the median, and by about 0.3 e at most, in perchlorates, where our DFT code's match a calculation with all the electrons."}, "notes": ["Sites are numbered by element in the order of the structure's list, and are given only where an element's atoms differ by 0.05 e or more.", "A Bader charge is not an oxidation state: in a salt it's usually smaller, and in an alloy it also counts how the atoms share the space.", "Our own script averages the atoms' charges, and gives any maximum of the density on a bond between two like atoms of a non-metal or metalloid to those atoms.", "The remaining notes are on the crystal's structure and ground state.", "Where the moments lie on non-metals, the gap in r²SCAN can be far narrower than a hybrid functional's.", "r²SCAN can choose the wrong magnetic order, or give one to a crystal that really has none."], "caution": "The crystal's structure or ground state is in some doubt; see the notes after the results.", "values": {"mean_charges_e": {"Sr": 1.8, "Ge": 2.8, "F": -0.67}, "charges_of_unlike_sites_e": {"F1": -0.41, "F2": -0.38, "F3": -0.72, "F4": -0.73, "F5": -0.73, "F6": -0.74, "F7": -0.74}, "mean_basin_volumes_Å3": {"Sr": 17.1, "Ge": 5.9, "F": 15.2}}, "structure": {"cell": {"a": 10.688, "b": 9.776, "c": 8.714}, "sites": [["Sr", "4a", 0, 0, 0], ["Ge", "4b", 0.25, 0.2533, 0.2462], ["Ge", "4b", 0.25, 0.7654, 0.2873], ["F", "4b", 0.25, 0.1078, 0.3843], ["F", "4b", 0.25, 0.1014, 0.6071], ["F", "4b", 0.25, 0.6617, 0.9667], ["F", "8c", 0.1325, 0.1561, 0.8459], ["F", "8c", 0.1328, 0.1617, 0.1462], ["F", "8c", 0.1355, 0.6372, 0.3165], ["F", "8c", 0.1362, 0.6408, 0.6836]], "relaxed_in": "r²SCAN", "starting_structure": "a calculated one from the Alexandria database"}, "ground_state": {"method": "r²SCAN", "program": "our DFT code", "energy_above_hull_meV_per_atom": 67, "magnetic_order": "antiferromagnetic"}, "notes_on_the_results": {"notes": ["The basins leave out 14% of the cell, where the density is under 0.001 electrons per bohr³.", "The remaining notes are on the crystal's structure and ground state.", "The crystal's relaxation moved far from the starting structure."]}, "run_times": {"this_property": ["Our DFT code, r²SCAN single point with Bader charges (28 atoms, 96 k-points, spin-polarised): 3.0 min on 16 vCPUs (Intel Xeon)."]}}